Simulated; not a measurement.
{"material": "amorphous Co₈₁Hf₁₀Zr₉", "nominal_atomic_percent": {"Co": 81.0, "Hf": 10.0, "Zr": 9.0}, "how_its_cells_were_made": "The learned potential PET-OMat-S 1.0 cooled 4 melts of about 100 atoms (starting temperature 1800 to 2100 K) at 14 to 16 K/ps, with its pressure corrected to DFT's, to 45% of their starting temperature, and then to 300 K in a few ps. VASP, in r²SCAN at one k-point, with collinear spin from a ferromagnetic start, then relaxed each glass's atoms and volume at 0 K. So fast a quench leaves more disorder than a real glass has, and the composition may really crystallise or unmix.", "cell": "Number 1 of 4. One cell's values scatter about the glass's.", "atoms_in_the_cell": {"Co": 80, "Hf": 10, "Zr": 9}, "structure": {"method": "A learned potential's quench, relaxed in r²SCAN by VASP.", "cubic_cell_side_angstrom": 10.838, "positions_angstrom": {"Co": [[5.91, 4.96, 9.08], [7.77, 0.33, 7.69], [1.07, 5.82, 9.31], [2.02, 5.83, 5.08], [5.36, 0.86, 7.62], [3.18, 3.17, 0.76], [9.21, 7.11, 9.82], [3.73, 3.8, 5.2], [8.03, 6.66, 2.94], [4.63, 3.36, 2.79], [1.31, 8.29, 5.23], [2.01, 6.6, 7.36], [6.82, 7.71, 1.3], [3.8, 10.09, 0.56], [2.43, 9.29, 2.87], [5.11, 6.37, 0.03], [0.25, 0.95, 10.17], [3.03, 0.3, 7.19], [10.43, 9.41, 10.41], [0.8, 10.4, 6.42], [4.07, 9.82, 8.84], [5.92, 10.13, 1.6], [1.87, 1.69, 5.45], [9.05, 10.82, 5.73], [2.75, 10.18, 5.03], [10.54, 3.0, 4.24], [4.85, 9.43, 6.33], [4.17, 5.71, 3.99], [5.36, 4.07, 0.48], [5.39, 8.64, 10.46], [3.59, 5.38, 1.52], [7.92, 9.42, 0.24], [10.29, 1.8, 6.13], [9.87, 8.78, 5.71], [5.93, 5.44, 2.4], [8.64, 7.11, 7.46], [8.44, 6.9, 5.15], [5.2, 1.76, 0.9], [10.04, 4.8, 10.34], [6.53, 5.54, 4.62], [6.22, 9.1, 8.2], [8.13, 4.98, 8.67], [0.29, 7.02, 0.26], [7.39, 2.82, 10.52], [3.84, 5.4, 6.79], [10.09, 10.81, 8.1], [1.15, 1.57, 7.89], [6.26, 3.36, 4.48], [4.35, 7.28, 8.58], [8.8, 0.61, 10.04], [8.46, 9.2, 8.8], [6.92, 3.11, 2.05], [10.09, 5.63, 1.93], [7.59, 8.96, 6.32], [10.7, 6.5, 6.01], [7.12, 2.7, 8.22], [10.23, 5.39, 7.95], [1.11, 3.21, 9.78], [0.3, 8.92, 1.93], [7.65, 0.92, 1.33], [6.16, 7.97, 4.55], [5.57, 3.7, 6.86], [1.56, 10.18, 8.93], [10.46, 5.25, 4.14], [1.37, 4.86, 0.68], [1.25, 1.95, 1.24], [9.82, 0.09, 1.36], [6.64, 10.66, 5.18], [6.02, 1.1, 3.11], [2.72, 8.75, 7.24], [4.84, 9.92, 3.88], [7.28, 1.91, 6.07], [6.93, 7.18, 9.45], [3.45, 2.72, 7.43], [9.25, 7.84, 1.32], [5.09, 2.72, 9.36], [1.53, 10.46, 0.81], [8.37, 4.39, 3.31], [10.21, 7.68, 3.68], [3.63, 7.84, 4.98]], "Hf": [[8.59, 4.31, 6.02], [9.64, 2.67, 8.6], [3.06, 1.27, 9.84], [8.43, 1.7, 3.8], [4.53, 1.42, 5.28], [0.12, 8.21, 8.1], [7.77, 5.35, 0.53], [1.16, 3.96, 6.64], [8.09, 9.43, 3.23], [6.2, 0.32, 9.94]], "Zr": [[3.34, 0.89, 2.49], [9.78, 2.92, 1.23], [6.16, 6.62, 6.86], [3.32, 4.74, 9.34], [0.38, 0.22, 3.72], [4.53, 7.87, 2.31], [2.55, 7.96, 10.41], [1.93, 3.64, 3.32], [1.63, 6.75, 2.7]]}}, "density": {"method": "The volume that VASP's r²SCAN gave after the learned potential's quench.", "known_error": "Against 31 measured amorphous metals it was 3% high on average, and its root-mean-square error in a change was 9%.", "g_per_cm3": 9.55}}